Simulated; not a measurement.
{"formula": "MgNiZn4", "space_group": "Pmma", "property": "electric field gradients and quadrupole couplings", "method": {"name": "r²SCAN", "program": "our DFT code", "known_error": "In our tests on 74 crystals, 83 quadrupole couplings of various elements lay typically 10% from the measured ones, and within 25% four times in five, though small ones can be far off."}, "notes": ["The gradients are for atoms at rest. Vzz is the tensor's principal value of largest size. A coupling is the size of eQVzz/h, for the isotope's tabulated quadrupole moment Q (Stone, IAEA, INDC(NDS)-0833, 2021). A site's number counts its element's sites in the structure's order.", "The gradient at Ni is less sure than the known error says. In our repeats of gradients over 0.3 × 10²¹ V/m² that passed our other checks, our DFT code's and VASP's sizes differed by over a quarter at 17 of 48 sites of Ni and 12 of 44 of Ir, against 4% of all others."], "caution": "Some of these results are doubtful; see the notes after them.", "values": {"sites": {"Mg": {"Vzz_1e21_V_per_m2": -0.66, "asymmetry": 1.0, "isotope": "25Mg", "quadrupole_coupling_size_MHz": 3.17, "highest_NQR_line_MHz": 0.838}, "Ni": {"Vzz_1e21_V_per_m2": -0.84, "asymmetry": 0.92, "isotope": "61Ni", "quadrupole_coupling_size_MHz": 3.29, "highest_NQR_line_MHz": 1.87}, "Zn1": {"Vzz_1e21_V_per_m2": -6.99, "asymmetry": 0.41, "Vzz_axis": "towards a neighbouring Ni", "isotope": "67Zn", "quadrupole_coupling_size_MHz": 20.6, "highest_NQR_line_MHz": 5.99}, "Zn2": {"Vzz_1e21_V_per_m2": -2.73, "asymmetry": 0.54, "Vzz_axis": "along c", "isotope": "67Zn", "quadrupole_coupling_size_MHz": 8.06, "highest_NQR_line_MHz": 2.3}, "Zn3": {"Vzz_1e21_V_per_m2": -3.31, "asymmetry": 0.55, "Vzz_axis": "at 35° to its shortest bond (to Ni)", "isotope": "67Zn", "quadrupole_coupling_size_MHz": 9.77, "highest_NQR_line_MHz": 2.79}}}, "structure": {"cell": {"a": 8.366, "b": 2.852, "c": 7.18}, "sites": [["Mg", "2e", 0.25, 0, 0.4508], ["Ni", "2e", 0.25, 0, 0.8221], ["Zn", "2a", 0, 0, 0], ["Zn", "2f", 0.25, 0.5, 0.1106], ["Zn", "4j", 0.033, 0.5, 0.6833]], "relaxed_in": "r²SCAN", "starting_structure": "a calculated one from the Alexandria database"}, "ground_state": {"method": "r²SCAN", "program": "our DFT code", "energy_above_hull_meV_per_atom": 94, "magnetic_order": "none"}, "notes_on_the_results": {"notes": ["At Mg and Ni, a coarser mesh of k-points may change the gradient by up to a quarter, or by 0.04 × 10²¹ V/m² where it is small.", "Where the asymmetry is near 1, Vzz's sign and axis say little."]}, "run_times": {"this_property": ["Our DFT code, r²SCAN single point with electric field gradients (12 atoms, 1,092 k-points): 27 s on 16 vCPUs (Intel Xeon).", "Our DFT code, r²SCAN single point with electric field gradients (12 atoms, 520 k-points): 83 s on 4 vCPUs (Intel Xeon).", "Together these used 13 vCPU-minutes."]}}